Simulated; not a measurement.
{"formula": "NiMn2O4", "space_group": "Fdd2", "property": "orbital make-up of the electronic states", "method": {"name": "r²SCAN+U (U = 2.4 eV on Ni and 1.7 eV on Mn), with Löwdin's projections of the states", "program": "our DFT code", "known_error": "In our tests on eleven compounds of Cr to Ni, VASP's U, which acts on other orbitals than our DFT code's, gave the d states 1 to 9 points more of the valence edge, in one made the lowest empty state another band's, and moved the d states' centre up by up to 0.4 eV and the anion's p down by up to 0.6 in the five where those were compared, while another choice of orbitals often changes a share by 10 to 60% of itself."}, "notes": ["Our DFT code projects the states on free atoms' orbitals, made orthogonal by Löwdin's method, and our own script averages over energy, so counts and shares are approximate.", "A shell's centre is the mean energy of the middle 80% of its filled states, over all its element's atoms, and its marks are the means around their 10% and 90% points. Its count includes its share of the bonds, so a formally empty shell has one too.", "What a shell has below the lowest energy that is counted, as in the 2s bands of N, O and F, is left out, so its count can be short.", "Energies are from the valence-band top, and states are counted down to −12 eV. A shell may have gaps between its marks, so its centre is a mean and needn't be a level. Weight in a distant band can pull a mark far out, and the centre too.", "The U lowers the filled states of the shell that it acts on and raises the empty ones, so these figures depend on its size.", "The shares of the highest filled and the lowest empty state are means over any states that are degenerate with them. Those within 0.3 eV can differ, since a flatter band nearby can outweigh that state.", "The rest of the states lies in shells that aren't named, such as most elements' outer s, or in no orbital, as between the atoms. Most metals' empty p shells aren't projected on, so their neighbours' counts and shares take in part of that weight.", "The remaining notes are on the crystal's structure and ground state.", "In our tests on oxides, the gap in r²SCAN with a U missed measured ones by 0.5 eV on average, and was about as often too wide as too narrow.", "r²SCAN+U can choose the wrong magnetic order, or give one to a crystal that really has none."], "caution": "The crystal's structure or ground state is in some doubt; see the notes after the results.", "structure": {"cell": {"a": 8.3, "b": 9.401, "c": 7.722}, "sites": [["Ni", "8a", 0, 0, 0], ["Mn", "16b", 0.1168, 0.127, 0.6083], ["O", "16b", 0.0999, 0.115, 0.3593], ["O", "16b", 0.1152, 0.3798, 0.1059]], "relaxed_in": "r²SCAN+U (U = 2.4 eV on Ni and 1.7 eV on Mn)", "starting_structure": "a calculated one from the Materials Project"}, "values": {"filled_shells": {"Ni 3d": {"electrons_per_atom": 8.1, "centre_eV": -3.76, "lower_mark_eV": -6.1, "upper_mark_eV": -1.6}, "Mn 3d": {"electrons_per_atom": 4.9, "centre_eV": -3.73, "lower_mark_eV": -6.1, "upper_mark_eV": -1.1}, "O 2p": {"electrons_per_atom": 5.1, "centre_eV": -3.8, "lower_mark_eV": -6.1, "upper_mark_eV": -1.4}}, "shares_within_0.3_eV_of_the_valence_band_top_percent": {"O 2p": 53, "Mn 3d": 38, "Ni 3d": 6, "the rest": 4}, "shares_within_0.3_eV_of_the_conduction_band_bottom_percent": {"Mn 3d": 51, "O 2p": 30, "Ni 3d": 9, "the rest": 10}, "shares_of_the_highest_filled_state_percent": {"O 2p": 56, "Mn 3d": 35, "Ni 3d": 7, "the rest": 3}, "shares_of_the_lowest_empty_state_percent": {"Mn 3d": 53, "O 2p": 29, "Ni 3d": 5, "the rest": 13}}, "ground_state": {"method": "r²SCAN+U", "program": "our DFT code", "energy_above_hull_meV_per_atom": 68, "magnetic_order": "antiferromagnetic"}, "notes_on_the_results": {"notes": ["The remaining notes are on the crystal's structure and ground state.", "The crystal lies 68 meV per atom above another structure of this formula, one built by analogy with a form of NiAl₂O₄, in space group P4_122.", "The electrons with a U may settle in several states, and this is the lowest that a search found in this cell."]}, "run_times": {"this_property": ["Our DFT code, r²SCAN+U single point with density of states (14 atoms, 6×6×6 k-mesh, 12×12×12 k-mesh for the density of states, spin-polarised): 2.8 min on 16 vCPUs (Intel Xeon)."]}}